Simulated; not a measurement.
{"formula": "TiW", "space_group": "Fd-3m", "property": "dilute substitutional solute", "of": {"solute": "Si"}, "method": {"name": "r²SCAN supercell, relaxed in a fixed cell and corrected for its strain", "program": "dft", "known_error": "In pure non-magnetic metals, plain r²SCAN missed 22 measured heats of solution by 0.13 eV on average and up to 0.5, 32 changes of volume by 0.6 Å³ and up to 3.8, with transition metals' the worst, and 18 bindings with a vacancy by 0.07 eV and up to 0.2, and all three heats at saturation were 0.3 to 0.7 eV too high; no compound was checked; no magnet was checked in this functional."}, "notes": ["One atom of Si took the place of one of W or Ti in a ferromagnetic supercell of 64 atoms that repeats every 11.0 Å, and the atoms were relaxed in the fixed cell. Each of two unlike sites was calculated.", "No site between the atoms was calculated. Each relaxation kept its starting symmetry, so a lower form with less would have been missed. Zero-point motion and the entropy of vibrations are left out.", "The values leave out spin–orbit coupling.", "The remaining notes are on the crystal's structure and ground state.", "r²SCAN can give a metal moments that are too large, or that the real one lacks, and can choose the wrong order."], "values": {"replaces": "W", "heat_of_solution_from_its_element_eV": -0.95, "chemical_potential_of_the_replaced_atom_for_that_heat_from_its_element_eV": -0.11, "heat_of_solution_at_saturation_eV": 1.19, "change_of_volume_Å3_per_solute_atom": -3.2}, "structure": {"origin_choice": 2, "cell": {"a": 6.366}, "sites": [["Ti", "8a", 0.125, 0.125, 0.125], ["W", "8b", 0.375, 0.375, 0.375]], "relaxed_in": "r²SCAN", "starting_structure": "an ordered model of a disordered alloy, made by putting other elements into a structure from the Materials Project or the Crystallography Open Database and relaxing it with the learned potential PET-OMat"}, "ground_state": {"method": "r²SCAN", "program": "dft", "energy_above_hull_meV_per_atom": 36, "magnetic_order": "ferromagnetic"}, "notes_on_the_results": {"notes": ["Its heat of solution on W is −0.95 eV, counted from Si (space group Fd-3m), so dissolving it gives off heat. That is for the growth of the host that favours the solute most, with a chemical potential, counted from the element at 0 K, of −0.11 eV for W, in equilibrium with elemental Ti. It would be −0.79 eV on Ti, in the growth that favours each. At saturation the heat on W is 1.19 eV, with chemical potentials, counted from the elements at 0 K, of −2.14 eV for Si and −0.11 eV for W, in equilibrium with solid TiW₄ from our own calculations and solid Ti₂Si (structure by analogy). That heat depends on how stable solid TiW₄ and solid Ti₂Si really are, for which only a predicted structure was used. The higher that is, the less dissolves. The host lies 36 meV per atom above its competing phases, which set the chemical potentials. Its own atoms' are on average that much higher, and one element's may be several times that, which would shift the heats.", "Relaxing moves the nearest atoms: 10 Ti by 0.03 Å inwards on average; 4 W by 0.03 Å outwards on average. By the cell's stress and the host's bulk modulus, each atom of Si would shrink the crystal by 3.2 Å³, or 20% of a mean atom's volume. The Si has next to no moment. It changes the crystal's net moment by +0.48 μB."]}, "run_times": {"this_property": ["Choice of a supercell: 3 s on 16 vCPUs (AMD EPYC).", "r²SCAN single point, 3 runs (4 atoms, 3,456 k-points, spin-polarised): 11 to 12 s each on 4 vCPUs (AMD EPYC), summing to 35 s.", "r²SCAN single point, 2 runs (64 atoms, 6×6×6 k-mesh, spin-polarised): 4.0 to 5.1 min each on 16 vCPUs (AMD EPYC).", "r²SCAN relaxation in a fixed cell, 4 runs (64 atoms, 3×3×3 k-mesh, spin-polarised): from 92 s (3 steps) to 2.1 min (5 steps) on 16 vCPUs (AMD EPYC), summing to 7.0 min.", "Together these used 4.4 vCPU-hours.", "Its runs, timed or not, include those on the perfect crystal, but not any shared ones behind its elements' energies and its competing phases."]}}